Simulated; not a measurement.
{"formula": "K2SiF6", "space_group": "P6_3mc", "property": "large polarons", "method": {"name": "r²SCAN, by Fröhlich's model and Feynman's solution of it, from the band masses, the Born charges and the vibrations at Γ", "program": "dft", "known_error": "In our tests on six simple semiconductors and halides, the electrons' coupling lay within 20% of the value that follows from measurements in five (listed by Devreese, arXiv:cond-mat/0004497) and was half of it in CuCl (whose measured phonon we took from memory), and holes, edges of d or f bands and compounds of Pb, Bi or Po weren't tested."}, "notes": ["Masses are in electron masses, at the polar phonons' energy from each band edge, and α is the Fröhlich coupling. The model leaves out short-range forces, which can trap a carrier whatever its α.", "The remaining notes are on the crystal's structure and ground state.", "The gap of a halide in r²SCAN is typically 25 to 35% too narrow, by our tests."], "caution": "Some of these results are doubtful; see the notes after them.", "values": {"electron_frohlich_coupling": 4.99, "electron_polaron_binding_meV": 213, "electron_polaron_mass_m_e": 2.1, "hole_frohlich_coupling": 20.8, "hole_polaron_binding_meV": null, "hole_polaron_mass_m_e": null, "mean_longitudinal_polar_phonon_meV": 40}, "structure": {"cell": {"a": 5.596, "c": 9.142}, "sites": [["K", "2a", 0, 0, 0], ["K", "2b", "1/3", "2/3", 0.2214], ["Si", "2b", "1/3", "2/3", 0.8393], ["F", "6c", 0.1887, 0.8113, 0.7351], ["F", "6c", 0.4756, 0.5244, 0.9479]], "relaxed_in": "r²SCAN", "starting_structure": "a measured one from the Crystallography Open Database"}, "ground_state": {"method": "r²SCAN", "program": "dft", "energy_above_hull_meV_per_atom": 0, "magnetic_order": "none"}, "notes_on_the_results": {"notes": ["ε∞ is 1.91 and ε₀ is 5.54, and 1/ε∞ − 1/ε₀, as a mean over directions, is 0.342. The longitudinal polar modes that screen most lie between 23 and 99 meV. One mean stands for them only roughly.", "Electrons, at Γ: the conductivity mass is 0.55, and α uses ⟨√m⟩² = 0.55. Summed over the polar modes, α is 4.99, and with a mean phonon of 40 meV the length √(ħ/2mω) is 13.2 Å. The polaron is bound by 213 meV, and its mass is 2.1.", "Holes, at Γ: the conductivity mass is 12, and α uses ⟨√m⟩² = 9.6, over 3 bands. Summed over the polar modes, α is 20.82, and with a mean phonon of 40 meV the length √(ħ/2mω) is 3.2 Å. The polaron is bound by 1930 meV, and its mass is 42000. The bands' mixing, which is left out, would make the polaron heavier. By direction and band, the masses run from about 4.5 to 25 or more, so one mass stands for them only roughly. The polaron's binding and mass count as no value, since so strongly coupled a carrier may well trap itself and hop, which a large polaron's model doesn't describe."]}, "run_times": {"this_property": ["r²SCAN DFPT Γ-point phonons, permittivity and Born charges with their ground state (18 atoms, 48 k-points, further k-points of its own for the field's response): 27 s on 16 vCPUs (AMD EPYC).", "r²SCAN single point with band energies (18 atoms, 48 k-points, bands at 42 k-points): 27 s on 4 vCPUs (AMD EPYC).", "Together these used 9.0 vCPU-minutes."]}}